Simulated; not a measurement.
{"formula": "RbBa2Mg2F9", "space_group": "R3m", "property": "spin–orbit splittings at the band edges", "method": {"name": "r²SCAN with spin–orbit coupling", "program": "dft", "known_error": "In our tests on 11 semiconductors with no atom heavier than tellurium, r²SCAN's split-off energies were typically 5% under the measured ones (in Carrier and Wei, arXiv:cond-mat/0403409), while its gaps are usually too narrow, and its spin splittings have had only one test against measurement (Sakano et al., arXiv:1205.3005)."}, "notes": ["The bands, and so the gap, were made self-consistent with spin–orbit coupling, with no atom moved.", "The remaining notes are on the crystal's structure and ground state.", "The gap of a halide in r²SCAN is typically 25 to 35% too narrow, by our tests."], "caution": "Some of these results are doubtful; see the notes after them.", "values": {"r²SCAN_gap_without_the_coupling_eV": 8.25, "r²SCAN_gap_with_the_coupling_eV": 8.21, "valence_top_at": "Γ", "conduction_bottom_at": "Γ", "valence_spin_splitting_meV": 2, "valence_spin_splitting_coefficient_α_eV_Å": "under 0.05", "conduction_spin_splitting_meV": 0, "conduction_spin_splitting_coefficient_α_eV_Å": "under 0.05"}, "structure": {"cell": {"a": 5.774, "c": 20.891}, "sites": [["Rb", "3a", 0, 0, 0], ["Ba", "3a", 0, 0, 0.2129], ["Ba", "3a", 0, 0, 0.4174], ["Mg", "3a", 0, 0, 0.6056], ["Mg", "3a", 0, 0, 0.8226], ["F", "9b", 0.1632, 0.8368, 0.5444], ["F", "9b", 0.164, 0.836, 0.3166], ["F", "9b", 0.1667, 0.8333, 0.7763]], "relaxed_in": "r²SCAN", "starting_structure": "a calculated one, made by putting other elements into a structure from the Materials Project or the Crystallography Open Database and relaxing it with the learned potential PET-OMat"}, "ground_state": {"method": "r²SCAN", "program": "dft", "energy_above_hull_meV_per_atom": 11, "magnetic_order": "none"}, "notes_on_the_results": {"notes": ["Without the coupling, the valence edge at Γ has three levels within 6.5 meV. With it, the second pair of levels there lies 7.4 meV lower than the first, and the third 97 meV lower. The closest fit to one threefold level has a split-off energy of 94 meV. That doesn't count as a value, since without the coupling another level lies only 110 meV beyond them, and may be among those pairs.", "Without the coupling, the conduction edge isn't a threefold level that lies clear of the other bands, so it gets no split-off energy.", "Spins at the valence edge: the band's two branches lie 2.3 meV apart. The edge lies 0.108 Å⁻¹ from Γ, where time reversal makes them meet, and under 1 meV higher than the band there. Near Γ they have no splitting that is linear in k, or one with a coefficient under 0.05 eV Å. The fit gives about 0.042, which is too small to be resolved here.", "Spins at the conduction edge: the band's two branches lie within 1 meV of each other. Near Γ they have no splitting that is linear in k, or one with a coefficient under 0.05 eV Å. The fit gives about 0.016, which is too small to be resolved here."]}, "run_times": {"this_property": ["r²SCAN+SOC single point with band energies (14 atoms, 4×4×4 k-mesh, with a search for the band edges over many further k-points): 41 s on 16 vCPUs (Intel Xeon)."]}}